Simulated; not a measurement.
{"molecule": "BiS", "what": "The cross section and rate for the ionisation of bismuth monosulfide by electrons, with its polarisability, in the gas", "formula": "BiS", "about": "Each species is calculated as one molecule in vacuum, in its lowest form found. Molecules are chosen to fill series, and some have never been made.", "series": ["The ions of MS, in the gas"], "method": {"structure": "The lowest form found of the neutral, a doublet, from starts that the learned potential OrbMol-v2 proposed. It was relaxed in ωB97X-D3(BJ), in PySCF.", "cross_section": "The binary-encounter-Bethe (BEB) model of Kim and Rudd (Phys. Rev. A 50, 3954), a formula with no fitted constant, on the binding and kinetic energies of Hartree–Fock orbitals from PySCF 2.15.1. Those are in def2-TZVP. The level with the largest share (93%) of the orbital that ωB97X-D3(BJ)'s ion lacks is moved to ωB97M-V's vertical ionisation energy, as is any that lies above that, and the others keep Hartree–Fock's energies, which are often too deep. The rates depend strongly on those levels, so they're rougher than the peak. It's the total over all the ions that a collision gives, but leaves out excitation followed by autoionisation. Orbitals of like energies are listed together. Atoms beyond Ne have that basis uncontracted, and SBKJC core potentials, after Huo and Kim (Chem. Phys. Lett. 319, 576). Ionisation from those cores is left out.", "on_G₀W₀'s_levels": "The same sum, on ωB97X-D3(BJ)'s orbitals in that basis, with their binding energies from PySCF's G₀W₀ (density-fitted, by analytic continuation), and with no level moved. Each estimates a band of the photoelectron spectrum, without spin–orbit coupling, though beyond about 20 eV a real band often breaks up into satellites. Levels that DFT puts deeper than 40 eV only keep DFT's energies, and are marked so. A level's make-up is Löwdin's, in the free atoms' orbitals. Each spin has levels of its own, which only roughly stand for the ion's multiplets.", "dipole_and_polarisability": "ωB97M-V without its VV10 term, in PySCF, with all electrons in x2c-TZVPPall and diffuse functions. The polarisability is the electronic part alone, from the dipole in small static fields."}, "checks_against_measurements": ["On 13 measured peak cross sections of main-group molecules (etchants, CO2 and halides of Si, Ga, Ge and Sn), BEB on Hartree–Fock's levels is off by a mean of 1.54 Å² (20.6%), and it misses the limits that were set beforehand (20% in values, 50% in their differences, and 85% of those with the right sign). Its mean signed error is -9.8%, and its largest is 3.71 Å². Its differences between related molecules are 38% off, and 10 of the 11 that are clearly not zero have the right sign. On those 13, BEB on G₀W₀'s levels is off by 22.7%, and misses the limits too. On 7 more (alcohols, oxides of nitrogen and C2H2), which are too few to judge, the two are off by 12.5% and 20.6%, or 16.1% and 19.5% with a rough value for SiMe4.", "The rates, and the cross sections away from the peak, aren't checked.", "On 240 measured photoelectron bands up to 20 eV, of 50 small closed-shell molecules with no metal (matched in order), G₀W₀ is off by a mean of 0.24 eV (1.6%) and at most 1.0 eV, which passes the limit of 3% that was set beforehand. On 58 measured first bands of closed shells, many with heavy atoms, G₀W₀ is off by a mean of 0.15 eV (1.3%) and at most 0.5 eV, which passes the limit of 3% that was set beforehand. Radicals' aren't checked.", "On 16 measured polarisabilities (of hydrides, halides, three metallocenes and OsO4), ωB97M-V is off by a mean of 0.31 Å³ (3.6%), which passes the limit of 6% that was set beforehand, as do its trends. It had no case like this one, so this counts as unchecked."], "vertical_ionisation_energy_eV": {"ωB97M-V": 7.86, "PBE0-D3(BJ)": 7.85, "r²SCAN-D4": 7.84, "B2GP-PLYP-D3(BJ)": 7.53, "CCSD(T)": 7.6}, "Hartree–Fock_orbitals_[binding_eV,kinetic_eV,electrons]": [[7.7, 12.6, 1, "moved to the ionisation energy"], [9.0, 10.1, 1], [9.8, 15.5, 1], [10.7, 16.0, 1], [11.2, 16.5, 1], [11.5, 15.7, 1], [11.8, 17.7, 1], [18.0, 11.5, 1], [19.1, 11.0, 1], [24.6, 9.9, 1], [26.3, 10.7, 1]], "BEB_cross_section_Å²": {"8 eV": 0.0254, "10 eV": 0.589, "12 eV": 1.64, "15 eV": 3.45, "20 eV": 5.59, "30 eV": 7.89, "50 eV": 8.97, "70 eV": 8.68, "100 eV": 7.83, "200 eV": 5.58, "500 eV": 3.02, "1000 eV": 1.77}, "its_peak": {"eV": 51, "Å²": 8.97}, "BEB_rate_coefficient_for_Maxwellian_electrons_m³_per_s": {"kT = 2 eV": {"value": 8.1e-16, "with_the_methods'_highest_and_lowest_ionisation_energies": [8.1e-16, 9.2e-16]}, "kT = 3 eV": {"value": 4.8e-15, "with_the_methods'_highest_and_lowest_ionisation_energies": [4.8e-15, 5.2e-15]}, "kT = 5 eV": {"value": 2.3e-14, "with_the_methods'_highest_and_lowest_ionisation_energies": [2.3e-14, 2.4e-14]}, "kT = 10 eV": {"value": 8.8e-14, "with_the_methods'_highest_and_lowest_ionisation_energies": [8.8e-14, 9.1e-14]}}, "on_G₀W₀'s_levels": {"G₀W₀_levels_[binding_eV,kinetic_eV,electrons,make-up]": [[7.4, 13.9, 1, "66% Bi 6p, 33% S 3p"], [9.3, 14.8, 1, "75% S 3p, 24% Bi 6p"], [9.8, 14.5, 2, "70% S 3p, 28% Bi 6p"], [10.2, 14.5, 1, "67% S 3p, 32% Bi 6p"], [10.5, 16.2, 1, "57% S 3p, 29% Bi 6p"], [10.7, 16.3, 1, "58% S 3p, 29% Bi 6p"], [16.8, 11.7, 1, "57% Bi 6s, 27% S 3s"], [17.4, 11.8, 1, "55% Bi 6s, 30% S 3s"], [21.5, 9.8, 2, "58% S 3s, 31% Bi 6s"]], "BEB_cross_section_Å²": {"8 eV": 0.124, "10 eV": 0.662, "12 eV": 2.06, "15 eV": 4.02, "20 eV": 6.35, "30 eV": 8.88, "50 eV": 9.94, "70 eV": 9.56, "100 eV": 8.57, "200 eV": 6.07, "500 eV": 3.26, "1000 eV": 1.91}, "its_peak": {"eV": 50, "Å²": 9.94}, "BEB_rate_coefficient_for_Maxwellian_electrons_m³_per_s": {"kT = 2 eV": 1e-15, "kT = 3 eV": 5.7e-15, "kT = 5 eV": 2.6e-14, "kT = 10 eV": 1e-13}, "agreement": "Its first level, at 7.42 eV, is 1% below ωB97M-V's vertical ionisation energy without its spin–orbit shift. Its peak is 11% above that on Hartree–Fock's levels, and its rate at kT = 3 eV is 20% above theirs."}, "in_ωB97M-V": {"dipole_moment_D": 3.22, "mean_polarisability_Å³": 10.3}, "atoms_in_ωB97X-D3(BJ)_Å": "Bi 0.000 0.000 0.000; S -2.109 -0.575 0.581", "run_times": ["ωB97X-D3(BJ) relaxations of a neutral species, with its vibrations, and its single points in four functionals and with spin–orbit coupling, and its ions at that structure, its Hartree–Fock orbitals and its dipole in small fields, in PySCF (2 atoms): 312 s on 4 vCPUs (AMD EPYC).", "ωB97X-D3(BJ) single points of a neutral and its cation, with the neutral's Hartree–Fock orbitals and G0W0 levels, in PySCF (2 atoms): 21 s on 4 vCPUs (AMD EPYC)."]}